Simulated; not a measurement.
{"formula": "Tl3AcNp2Te6", "space_group": "C2/m", "property": "Bader charges", "method": {"name": "r²SCAN+rVV10, with Bader's analysis of the density", "program": "our DFT code", "known_error": "In our tests on over 100 crystals, our DFT code's and VASP's mean charges of an element differed by 0.01 e in the median, and by about 0.3 e at most, in perchlorates, where our DFT code's match a calculation with all the electrons."}, "notes": ["A Bader charge is not an oxidation state: in a salt it's usually smaller, and in an alloy it also counts how the atoms share the space.", "Our own script averages the atoms' charges, and gives any maximum of the density on a bond between two like atoms of a non-metal or metalloid to those atoms.", "The values leave out spin–orbit coupling.", "The remaining notes are on the crystal's structure and ground state.", "A partly filled 5f shell has several states in r²SCAN, and a calculation can end in one that is up to 0.1 eV per atom above the lowest, with another gap and another ranking of the magnetic orders.", "The ground state's moments on neptunium are the spins alone, without the orbital moments that spin–orbit coupling brings. The real moments on neptunium, and their order, may be quite different, or they may vanish.", "The ground state leaves out spin–orbit coupling, which may narrow or close its gap.", "With moments on an open 5f shell, the gap in r²SCAN+rVV10 was typically one to two thirds of HSE06's in our tests, both without spin–orbit coupling, which may narrow them.", "r²SCAN+rVV10 can choose the wrong magnetic order, or give one to a crystal that really has none."], "caution": "The crystal's structure or ground state is in some doubt; see the notes after the results.", "structure": {"cell": {"a": 7.987, "b": 13.84, "c": 8.488, "beta": 108.35}, "sites": [["Tl", "2a", 0, 0, 0], ["Tl", "4g", 0, 0.3372, 0], ["Ac", "2d", 0, 0.5, 0.5], ["Np", "4h", 0, 0.1674, 0.5], ["Te", "4i", 0.2265, 0, 0.7218], ["Te", "8j", 0.2487, 0.327, 0.7261]], "relaxed_in": "r²SCAN+rVV10", "starting_structure": "a calculated one from the Alexandria database"}, "values": {"mean_charges_e": {"Tl": 0.49, "Ac": 1.88, "Np": 1.65, "Te": -1.11}, "mean_basin_volumes_Å3": {"Tl": 32.9, "Ac": 27.4, "Np": 24.3, "Te": 45.1}}, "ground_state": {"method": "r²SCAN+rVV10", "program": "our DFT code", "energy_above_hull_meV_per_atom": 11, "magnetic_order": "ferromagnetic", "kind_of_order_is_decided_in_this_method": false}, "notes_on_the_results": {"notes": ["The remaining notes are on the crystal's structure and ground state.", "The magnetic order is undecided, since the lowest states are too close to rank with confidence.", "The gap depends on the order: in r²SCAN+rVV10 and on the same k-points, another state, with opposed spins and no net moment, has a gap that is 0.25 eV wider."]}, "run_times": {"this_property": ["Our DFT code, r²SCAN+rVV10 single point with Bader charges (12 atoms, 96 k-points, spin-polarised): 4.8 min on 16 vCPUs (Intel Xeon)."]}}